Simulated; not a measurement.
{"formula": "K2CeCl8", "space_group": "C2/m", "property": "refractive index and optical absorption", "method": {"name": "r²SCAN+rVV10 by independent particles, moved to HSE06's gap, without excitons, local fields, phonons or spin–orbit coupling", "program": "dft", "known_error": "In our tests on 54 crystals with direct gaps over 1.2 eV, it missed the refractive index measured below the gap by 3% on average, while Abbe numbers were about a quarter too high, and absorption near the edge was often only half the measured."}, "notes": ["Local fields, which are strong in a molecule or a molecular ion, would lower the index most along its bonds, and can halve the birefringence. r²SCAN+rVV10 misplaces the f levels of Ce, so the transitions from or to them are unreliable.", "The onsets share the error of HSE06's gap. In our three tests on gaps that end in an empty f level, HSE06 without spin–orbit coupling lay 0 to 1.1 eV above the measured optical gap.", "Coordinates of k are in the reciprocal axes of the conventional cell.", "The remaining notes are on the crystal's structure and ground state.", "The gap of a halide in r²SCAN+rVV10 is typically 25 to 35% too narrow, by our tests."], "caution": "Some of these results are doubtful; see the notes after them.", "structure": {"cell": {"a": 11.24, "b": 9.077, "c": 7.869, "beta": 115.58}, "sites": [["K", "4i", 0.2648, 0, 0.6207], ["Ce", "2a", 0, 0, 0], ["Cl", "4i", 0.2286, 0, 0.9836], ["Cl", "4i", 0.4248, 0, 0.3658], ["Cl", "8j", 0.0889, 0.197, 0.2714]], "relaxed_in": "r²SCAN+rVV10", "starting_structure": "a calculated one from the Alexandria database"}, "values": {"refractive_index_at_long_wavelengths": 1.72, "electronic_permittivity": 2.95, "refractive_index_at_589_nm": 1.78, "refractive_index_at_589_nm_by_polarisation": {"along b": 1.68, "at 23° from a": 1.69, "at 48° from c": 1.95}, "birefringence_at_long_wavelengths": 0.234, "birefringence_at_589_nm": 0.27, "abbe_number": 14, "onset_of_direct_absorption_at_1_per_μm_eV": 3.22, "onset_above_band_gap_eV": 0.21, "onset_of_direct_absorption_at_10_per_μm_eV": 3.59, "direct_absorption_at_589_nm_per_μm": 0, "efficiency_of_an_ideal_solar_cell_0.5_μm_thick_by_direct_absorption_percent": 2.5}, "ground_state": {"method": "r²SCAN+rVV10", "program": "dft", "energy_above_hull_meV_per_atom": 39, "magnetic_order": "none"}, "notes_on_the_results": {"notes": ["Every transition is moved up by 1.46 eV, which makes the least direct gap 3.01 eV, as in HSE06. That is also its band gap, to within 0.02 eV.", "The transition across r²SCAN+rVV10's least direct gap, at the zone-boundary point k = (0, 0, 0.5), is forbidden or nearly so: its Kane energy 2|p|²/m is under 0.01 eV. The first transition at that point whose mean Kane energy is 1 eV or more lies 2.46 eV higher.", "The polarisations' onsets lie close together: their spread, from where one reaches 1 per μm to where all do, is 0.01 eV.", "Up to 10 eV, the mean ε₂, smoothed by 0.1 eV, has 5 peaks, of which the lowest in energy and the most prominent are 1.6 at 3.8 eV, 5.6 at 5.5 eV, 3.7 at 8.0 eV and 3.2 at 9.8 eV.", "Sunlight (AM1.5G) offers 1.8 mA/cm² above the band gap of 3.00 eV, of which a film 500 nm thick on a mirror, with no reflection at its front, absorbs 1.0. With only the radiative loss of a perfect absorber with that gap, a film's efficiency would be 2.5%.", "Spin–orbit coupling, which is left out, narrows the band gap by 0.08 eV, and may move the onsets by as much."]}, "run_times": {"this_property": ["HSE06 single point with band energies (11 atoms, 36 k-points, bands at 3 k-points): 1.9 min on 16 vCPUs (Intel Xeon).", "r²SCAN+rVV10 single point with independent-particle optics (11 atoms, 48 k-points, 118 bands, k·p interpolation between the k-points): 67 s on 4 vCPUs (Intel Xeon).", "r²SCAN+rVV10 single point with independent-particle optics (11 atoms, 48 k-points, 1 k-point for the optics, 34 empty bands): 68 s on 4 vCPUs (Intel Xeon).", "Together these used 40 vCPU-minutes."]}}